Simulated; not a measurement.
{"formula": "BiSbTe3", "space_group": "R3m", "property": "point defect", "of": {"defect": "interstitial H"}, "method": {"name": "r²SCAN+rVV10 supercell at one k-point, searched from several starting structures in PBEsol, corrected for its size, and set against HSE06's band edges", "program": "VASP 6.6.1, with our DFT code for the band edges and the permittivity, and pydefect 0.10.1 for the correction", "known_error": "Hydrogen's levels were 0.07 eV from measured ones on average in eight semiconductors; formation energies were 0.5 eV off for Schottky and Frenkel pairs, nearly all in halides, and a like calculation of neutral oxygen vacancies was 0.8 eV off."}, "notes": ["Charges from +1 to −1 were calculated, in a supercell of 50 atoms whose images lie 11.5 Å apart. There, at one mean-value k-point, away from Γ, VASP relaxed eleven defect structures with PBEsol, and then, with r²SCAN+rVV10, the best at each charge that the defect held. A relaxation stops, often at its first step in the second functional, once it is predicted to gain under 4 meV more in the first or 8 meV in the second, and that gain is counted. One that runs out of steps may have up to 50 meV left. The size correction (after Kumagai and Oba) uses a static permittivity of 23 to 150 by axis, from our DFT code's perturbation theory with r²SCAN. That functional gives this crystal a direct gap of only 0.51 eV, so the permittivity is a rough one, from a coarse k-mesh that avoids the points of high symmetry.", "H₂ is taken as no richer than at 1000 K and 1 bar, and all else is at 0 K.", "The remaining notes are on the crystal's structure and ground state.", "Without spin–orbit coupling, the gap in r²SCAN+rVV10 of a compound of Pb, Bi or Po can be far wider than the real one, as it is in PbTe and Bi₂Te₃.", "With spin–orbit coupling a gap in r²SCAN+rVV10 is usually too narrow, so it needn't be nearer the real one than the gap without."], "caution": "Some of these results are doubtful; see the notes after them.", "structure": {"cell": {"a": 4.338, "c": 31.251}, "sites": [["Bi", "3a", 0, 0, 0], ["Sb", "3a", 0, 0, 0.2046], ["Te", "3a", 0, 0, 0.3893], ["Te", "3a", 0, 0, 0.6006], ["Te", "3a", 0, 0, 0.8181]], "relaxed_in": "r²SCAN+rVV10", "starting_structure": "a calculated one from the Materials Project"}, "values": {"host_band_gap_eV": 0.64, "stable_charges": [1, -1], "further_charges_may_be_stable": true, "transition_levels": [{"charges": "+1/-1", "above_valence_band_eV": 0.61, "below_conduction_band_eV": 0.03}], "formation_energy_with_fermi_level_at_valence_band_top_eV": {"+1": 1.22, "-1": 2.45}, "formation_energy_with_fermi_level_in_mid_gap_eV": 1.54, "growth_for_these_energies": {"favours_the_defect": "most", "chemical_potentials_from_elements_at_0_K_eV": {"H": -0.71}, "in_equilibrium_with": ["H₂ gas at 1000 K and 1 bar"]}}, "ground_state": {"method": "r²SCAN+rVV10", "program": "our DFT code", "energy_above_hull_meV_per_atom": 2, "magnetic_order": "none"}, "notes_on_the_results": {"notes": ["Aligned by the mean electrostatic potential, HSE06's valence-band top lies 0.14 eV below r²SCAN+rVV10's, and its conduction-band bottom 0.03 eV above r²SCAN+rVV10's, whose gap is 0.47 eV with the supercell's settings. Spin–orbit coupling is left out, and may narrow that gap by up to about 1 eV. Unless it is said below, a deep level stays put while those edges move, so its depth changes by that edge's shift.", "The level (+1/−1) takes more than one electron at once, but there the charge 0 lies 0.03 eV higher by a hydrogen-like estimate, so near that a negative U isn't shown.", "At a charge of +1, it has 2 Te at 1.83 to 2.12 Å. At a charge of −1, it has 2 Bi at 1.95 to 2.34 Å.", "The level (+1/−1) lies so near the conduction-band bottom that the charge −1 may not be stable. Only its likeliest places were calculated, so a lower one may have been missed. Only the nearest neighbours are listed, so longer bonds may be left out."]}, "run_times": {"this_property": ["Our DFT code, r²SCAN single point, 2 runs (5 atoms): 9 s (64 k-points) and 10 s (338 k-points) on 4 vCPUs.", "Our DFT code, r²SCAN single point with band energies, 4 runs (5 atoms): from 8 s (144 k-points, bands at 14 k-points) to 15 s (144 k-points, bands at 88 k-points) on 4 vCPUs, summing to 39 s.", "Our DFT code, HSE06 single point with band energies (5 atoms, 100 k-points, bands at 9 k-points): 97 s on 16 vCPUs (AMD EPYC).", "Our DFT code, r²SCAN DFPT permittivity and Born charges with their ground state (5 atoms, 50 k-points): 2.5 min on 4 vCPUs (AMD EPYC).", "Our DFT code, r²SCAN DFPT Γ-point phonons with their ground state (5 atoms, 50 k-points): 6.8 min on 4 vCPUs (Intel Xeon 6975P-C).", "pydefect, finite-size charge corrections, 11 runs: 2 to 3 s each on 4 vCPUs, summing to 29 s.", "Its runs, timed or not, include those on the perfect crystal, and any on an element, but not those behind its hull of competing phases."]}}